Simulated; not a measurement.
{"formula": "KMnCl3", "space_group": "Pnma", "property": "orbital make-up of the electronic states", "method": {"name": "r²SCAN+U (U = 1.7 eV on Mn), with Löwdin's projections of the states", "program": "our DFT code", "known_error": "In our tests on eleven compounds of Cr to Ni, VASP's U, which acts on other orbitals than our DFT code's, gave the d states 1 to 9 points more of the valence edge, in one made the lowest empty state another band's, and moved the d states' centre up by up to 0.4 eV and the anion's p down by up to 0.6 in the five where those were compared, while another choice of orbitals often changes a share by 10 to 60% of itself."}, "notes": ["Our DFT code projects the states on free atoms' orbitals, made orthogonal by Löwdin's method, and our own script averages over energy, so counts and shares are approximate.", "A shell's centre is the mean energy of the middle 80% of its filled states, over all its element's atoms, and its marks are the means around their 10% and 90% points. Its count includes its share of the bonds, so a formally empty shell has one too.", "Energies are from the valence-band top, and states are counted down to −12 eV, or −17 for K 3p and Cl 3p. A shell may have gaps between its marks, so its centre is a mean and needn't be a level. Weight in a distant band can pull a mark far out, and the centre too.", "The U lowers the filled states of the shell that it acts on and raises the empty ones, so these figures depend on its size.", "The shares of the highest filled and the lowest empty state are means over any states that are degenerate with them. Those within 0.3 eV can differ, since a flatter band nearby can outweigh that state.", "The rest of the states lies in shells that aren't named, such as most elements' outer s, or in no orbital, as between the atoms. Most metals' empty p shells aren't projected on, so their neighbours' counts and shares take in part of that weight.", "The remaining notes are on the crystal's structure and ground state.", "In our tests on five chlorides and bromides, the gap in r²SCAN with a U was up to 1.5 eV too narrow.", "r²SCAN+U can choose the wrong magnetic order, or give one to a crystal that really has none."], "caution": "The crystal's structure or ground state is in some doubt; see the notes after the results.", "values": {"filled_shells": {"K 3p": {"electrons_per_atom": 6.0, "centre_eV": -12.1, "lower_mark_eV": -12.2, "upper_mark_eV": -12.0}, "Mn 3d": {"electrons_per_atom": 5.2, "centre_eV": -2.78, "lower_mark_eV": -4.1, "upper_mark_eV": -0.7}, "Cl 3p": {"electrons_per_atom": 5.7, "centre_eV": -2.19, "lower_mark_eV": -3.8, "upper_mark_eV": -0.9}}, "shares_within_0.3_eV_of_the_valence_band_top_percent": {"Cl 3p": 65, "Mn 3d": 33, "the rest": 2}, "shares_within_0.3_eV_of_the_conduction_band_bottom_percent": {"Mn 3d": 87, "Cl 3p": 1, "the rest": 12}, "shares_of_the_highest_filled_state_percent": {"Cl 3p": 66, "Mn 3d": 32, "the rest": 2}, "shares_of_the_lowest_empty_state_percent": {"Mn 3d": 84, "Cl 3p": 1, "the rest": 16}}, "structure": {"cell": {"a": 8.819, "b": 3.879, "c": 14.41}, "sites": [["K", "4c", 0.0654, 0.25, 0.1768], ["Mn", "4c", 0.3332, 0.25, 0.9457], ["Cl", "4c", 0.2173, 0.25, 0.7925], ["Cl", "4c", 0.328, 0.25, 0.5079], ["Cl", "4c", 0.4802, 0.25, 0.1002]], "relaxed_in": "r²SCAN+U (U = 1.7 eV on Mn)", "starting_structure": "a calculated one from the Materials Project"}, "ground_state": {"method": "r²SCAN+U", "program": "our DFT code", "energy_above_hull_meV_per_atom": 0, "magnetic_order": "antiferromagnetic", "kind_of_order_is_decided_in_this_method": false}, "notes_on_the_results": {"notes": ["The highest energy at which K 3p holds most of the states is −11.92 eV, and the next band begins 7.35 eV above that.", "The remaining notes are on the crystal's structure and ground state.", "The magnetic order is undecided, since the lowest states are too close to rank with confidence.", "The gap depends on the order: in r²SCAN+U and on the same k-points, another state, with a net moment of 5.0 μB per formula unit, has a gap that is 0.06 eV narrower."]}, "run_times": {"this_property": ["Our DFT code, r²SCAN+U single point with density of states (20 atoms, 63 k-points, 392-point k-mesh for the density of states, spin-polarised): 1.8 min on 16 vCPUs (AMD EPYC)."]}}